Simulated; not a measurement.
{"formula": "LiUBr6", "space_group": "C2/c", "property": "refractive index and optical absorption", "method": {"name": "r²SCAN+rVV10 by independent particles, moved to HSE06's gap, without excitons, local fields, phonons or spin–orbit coupling", "program": "dft", "known_error": "We have no test on magnets, and in our tests on 54 other crystals with direct gaps over 1.2 eV, it missed the refractive index measured below the gap by 3% on average."}, "notes": ["Spin–orbit coupling, which is left out, splits a partly filled f shell, and may change the gap and this spectrum markedly.", "The onsets share the error of HSE06's gap. We have no test on such magnets, and in our tests on four magnetic dioxides of actinides HSE06 missed the measured gap by 0.3 eV on average.", "Coordinates of k are in the reciprocal axes of the conventional cell.", "The remaining notes are on the crystal's structure and ground state.", "A partly filled 5f shell has several states in r²SCAN, and a calculation can end in one that is up to 0.1 eV per atom above the lowest, with another gap and another ranking of the magnetic orders.", "The ground state's moments on uranium are the spins alone, without the orbital moments that spin–orbit coupling brings. The real moments on uranium, and their order, may be quite different, or they may vanish.", "r²SCAN puts the filled 5f levels of uranium too high and the empty ones too low, so the real gap may be much wider than r²SCAN's, as it was by 1.5 to 2 eV in our tests of three dioxides.", "With spin–orbit coupling a gap in r²SCAN+rVV10 is usually too narrow, so it needn't be nearer the real one than the gap without.", "r²SCAN+rVV10 can choose the wrong magnetic order, or give one to a crystal that really has none."], "structure": {"cell": {"a": 6.74, "b": 11.677, "c": 12.82, "beta": 100.13}, "sites": [["Li", "4e", 0, 0.0838, 0.25], ["U", "4e", 0, 0.417, 0.25], ["Br", "8f", 0.1162, 0.2529, 0.1263], ["Br", "8f", 0.1275, 0.4209, 0.6286], ["Br", "8f", 0.1329, 0.0796, 0.6269]], "relaxed_in": "r²SCAN+rVV10", "starting_structure": "a guess, made by putting other elements into another crystal's structure, and relaxing or resizing it with learned potentials"}, "values": {"refractive_index_at_long_wavelengths": 1.98, "electronic_permittivity": 3.94, "refractive_index_at_589_nm": 2.07, "refractive_index_at_589_nm_by_polarisation": {"perpendicular to the ab plane": 2.06, "along a": 2.08, "along b": 2.08}, "birefringence_at_long_wavelengths": 0.022, "birefringence_at_589_nm": 0.029, "abbe_number": 13, "onset_of_direct_absorption_at_1_per_μm_eV": 3.44, "onset_above_band_gap_eV": 0.5, "onset_of_direct_absorption_at_10_per_μm_eV": 3.57, "direct_absorption_at_589_nm_per_μm": 0, "efficiency_of_an_ideal_solar_cell_0.5_μm_thick_by_direct_absorption_percent": 1.8}, "ground_state": {"method": "r²SCAN+rVV10", "program": "dft", "energy_above_hull_meV_per_atom": 0, "magnetic_order": "antiferromagnetic"}, "notes_on_the_results": {"notes": ["Every transition is moved up by 1.35 eV, which makes the least direct gap 2.97 eV, as in HSE06. The band gap in HSE06 is 2.94 eV, and without phonons nothing is absorbed between the two.", "The transition across r²SCAN+rVV10's least direct gap, at the zone-boundary point k = (0.5, 0.5, 0), is forbidden or nearly so: its Kane energy 2|p|²/m is under 0.01 eV. The first transition at that point whose mean Kane energy is 1 eV or more lies 2.90 eV higher.", "Direct absorption that is under 1 per μm, but can still matter in a thick piece, begins at the least direct gap of 2.97 eV.", "The polarisations' onsets lie close together: their spread, from where one reaches 1 per μm to where all do, is 0.03 eV.", "Up to 10 eV, the mean ε₂, smoothed by 0.1 eV, has peaks of 4.0 at 3.9 eV, 2.7 at 4.5 eV, 3.5 at 5.9 eV and 3.8 at 7.2 eV.", "Sunlight (AM1.5G) offers 2.2 mA/cm² above the band gap of 2.94 eV, of which a film 500 nm thick on a mirror, with no reflection at its front, absorbs 0.8. With only the radiative loss of a perfect absorber with that gap, a film's efficiency would be 1.8%.", "In a magnet one shift for all transitions is crude, and those within an ion's own shell, which colour many such crystals, are missing. Local fields would lower the index and the absorption most for light polarised perpendicular to its layers. In our tests on four layered semiconductors, that index less the one within the layers was 0.2 to 0.6 too high, so a large birefringence may be half the real one, and a small one many times too small or of the wrong sign. With uranium, spin–orbit coupling could lower the edge by anything from almost nothing to about 1.2 eV, and no value from this spectrum is corrected for that. If p, d or f levels of uranium form a band edge, spin–orbit coupling mixes them, which can brighten a weak or forbidden transition, though not one that parity forbids. r²SCAN+rVV10 misplaces the f levels of uranium, so the transitions from or to them are unreliable."]}, "run_times": {"this_property": ["HSE06 single point with band energies, 2 runs (16 atoms, 18 k-points, bands at 6 k-points, spin-polarised): 5.7 to 7.0 min each on 16 vCPUs.", "PBEsol+U single point, 2 runs (16 atoms, 9 k-points, spin-polarised): 12 to 20 s each on 4 vCPUs (AMD EPYC).", "PBEsol+U search for the lowest filling of the orbitals (16 atoms, 9 k-points, spin-polarised, light settings): 45 s on 4 vCPUs (AMD EPYC).", "r²SCAN+rVV10 single point with independent-particle optics, 2 runs (16 atoms, 105 k-points, spin-polarised): 2.6 min (1 k-point for the optics, 55 empty bands) and 51 min (111 empty bands, k·p interpolation between the k-points) on 16 vCPUs (Intel Xeon).", "Together these used 18 vCPU-hours."]}}